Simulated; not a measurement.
{"formula": "CeYBr3", "space_group": "C2/m", "property": "effective masses", "method": {"name": "r²SCAN+rVV10 without spin–orbit coupling or phonons, as the bare bands' conductivity masses, averaged over each edge's carriers at 300 K", "program": "The DFT code and BoltzTraP2 26.3.1"}, "notes": ["A carrier's mass is the harmonic mean over directions.", "The distance to the next band is the least at one k-point, among the states within 0.1 eV of the edge.", "The masses are averaged over magnetic domains.", "The moments are held in their order, which a real crystal may have lost at 300 K. Another order, even of nearly the same energy, can halve or double a heavy mass.", "Values are capped at 50 mₑ. A heavier mass is only rough, and the interpolation's noise can make it far too light.", "The remaining notes are on the crystal's structure and ground state.", "r²SCAN leaves the 4f electron of trivalent Ce at the Fermi level, which can make an insulator a metal. A partly filled 4f shell has several states in r²SCAN, and a calculation can end in one that is up to 0.1 eV per atom above the lowest.", "Beside the open 4f shell of trivalent Ce, Eu or Yb, the gap in r²SCAN+rVV10 usually opens at the 4f levels, and was 4 to 8 times too narrow in our tests on five oxides.", "r²SCAN+rVV10 can choose the wrong magnetic order, or give one to a crystal that really has none."], "caution": "Some of these results are doubtful; see the notes after them.", "structure": {"cell": {"a": 16.261, "b": 4.003, "c": 10.911, "beta": 117.92}, "sites": [["Ce", "4i", 0.1357, 0, 0.2914], ["Y", "4i", 0.4156, 0, 0.0472], ["Br", "4i", 0.056, 0, 0.7427], ["Br", "4i", 0.2263, 0, 0.1132], ["Br", "4i", 0.3476, 0, 0.4858]], "relaxed_in": "r²SCAN+rVV10", "starting_structure": "a calculated one from the Alexandria database"}, "values": {"electron_mass_mₑ": "over 50", "electron_masses_by_direction_mₑ": {"at 13° from [101]": 39, "along b": 47, "at 12° from [10−1]": "over 50"}, "electron_density_of_states_mass_mₑ": 17, "effective_density_of_conduction_states_at_300_K_per_cm3": 1.7e+21, "distance_to_the_next_conduction_band_of_its_spin_eV": 0.0, "hole_mass_mₑ": 3.2, "hole_masses_by_direction_mₑ": {"along b": 1.6, "at 2° from a": 3.9, "at 2° from the normal to the ab plane": 38}, "hole_density_of_states_mass_mₑ": 5.6, "effective_density_of_valence_states_at_300_K_per_cm3": 3.3e+20, "distance_to_the_next_valence_band_of_its_spin_eV": 0.0}, "ground_state": {"method": "r²SCAN+rVV10", "program": "dft", "energy_above_hull_meV_per_atom": 36, "magnetic_order": "antiferromagnetic", "kind_of_order_is_decided_in_this_method": false}, "notes_on_the_results": {"notes": ["Electrons: 38.9 mₑ at 13° from [101], 46.8 along b and 96 at 12° from [10−1], with a harmonic mean of 52. Their density-of-states mass, with all bands and valleys, is 16.7 mₑ. At the edge's own wavevector, the next band of its spin lies 0.08 eV higher. Among the states within 0.1 eV of the edge, that vertical distance falls to zero.", "The gap of these bands, 0.44 eV, is well under HSE06's, 1.03, so their edges may be other states than the real ones, or have other shapes.", "The conduction band may be cerium's 4f, which r²SCAN misplaces.", "The magnetic cell is twice as large as the crystal's primitive cell. That folds the bands, so the next band can be the same one, brought from another wavevector.", "The remaining notes are on the crystal's structure and ground state.", "The crystal's strongest bonds, judged by their lengths, formed layers before its relaxation, and now form a three-dimensional network.", "The magnetic order is undecided, since the states that were compared may fill their orbitals differently."], "on_the_method": {"known_error": "We have no test on magnets or on bands as narrow as its electrons' and holes', whose masses depend strongly on the functional, and whose real carriers often hop as small polarons."}}, "run_times": {"this_property": ["r²SCAN+rVV10 single point with band energies, 7 runs (20 atoms, 72 k-points, spin-polarised): from 73 s (bands at 7 k-points) to 7.4 min (bands at 291 k-points) on 16 vCPUs (Intel Xeon), summing to 25 min.", "BoltzTraP2, band interpolation and Boltzmann transport (20 atoms, 28 bands, 567 irreducible k-points): 34 s on 4 vCPUs (AMD EPYC).", "Together these used 6.7 vCPU-hours."]}}